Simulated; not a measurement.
{"title": "Ligand's removal by a hydrogen atom, on α-cristobalite SiO₂(101) with 4.9 single silanols per nm²: first ZnCl₂ binds at O–H and loses Cl as HCl; and in this step an H atom takes the grafted group's Cl, as HCl", "sort": "ligand's removal by a hydrogen atom", "process": "Steps of this sort occur in a plasma's half-cycle of atomic layer deposition. These molecules and this surface are one of many combinations that were calculated for comparison, and need not be a working process.", "equation": "O–ZnCl* + H → O–Zn* + HCl", "notation": "A star marks what is bound to the surface. The atoms before a grafted atom count the surface's hydrogens that its ligands have taken, and it may be bonded to more.", "surface": "α-cristobalite SiO₂(101) with 4.9 single silanols per nm², carrying the product of O–H* + ZnCl₂ → O–ZnCl* + HCl. Its Zn atom is bonded to one O and one OH of the face's own", "molecules": ["ZnCl₂, zinc dichloride", "H, hydrogen atom", "HCl, hydrogen chloride"], "series": [{"series": "on α-cristobalite SiO₂(101) with 4.9 single silanols per nm²: first ZnL₂ binds at O–H and loses L as HL; and in this step an H atom takes the grafted group's L, as HL", "what_changes": "the ligand L", "here": "Cl"}], "method": {"slab": "The slab was cut from the bulk crystal, with two sheets of tetrahedra. Its lowest layers are held at the bulk's places, and their cut bonds are capped with H. Its top was annealed with the learned potential PET-MAD-S 1.6, and r²SCAN+rVV10 then chose among several forms. The cell has r²SCAN+rVV10's own lattice constants. For this record DFT relaxed all but the 40 held atoms of the slab's 113 (ZnSi₃₂H₁₅O₆₄Cl), in a periodic cell of 12.86 by 12.86 Å at 99° (1.63 nm²) that is 25 Å high.", "dft": "Plane-wave PAW DFT in our DFT code, with a cutoff of 540 eV (around which the plane waves fade out), the Γ point alone, Gaussian smearing of 0.01 eV and a dipole correction. Each gas is one molecule in a box, at the same cutoff. Structures were converged on r²SCAN+rVV10's own forces, to 0.03 eV/Å unless a doubt says otherwise, by our optimiser, in which a learned potential only chooses the next point. Each energy is then a single point with a search for lower electronic states, magnetic ones included. The values in HSE06-D3(BJ), rev-vdW-DF2, RPBE and ωB97M-V are such single points on r²SCAN+rVV10's structures, and not those methods' own minima or saddles. RPBE has no dispersion term, so can put a state that dispersion binds, as it does a large adsorbed molecule, far too high.", "search": "The radical was set down by rule at the most open site, and the path was sought in DFT from there, with no wider search. Each saddle has a negative curvature in DFT, and was followed down on both sides. Another path, or another reaction altogether, may exist.", "zero_point_terms": "They are harmonic, from the vibrations of 6 atoms at and around the reacting bonds, with all the others held. Each is for r²SCAN+rVV10's own states, and needn't suit a method whose value is between others."}, "known_errors": ["This sort of step hasn't been checked against measurements. Where 17 of our saddles' energies from the gas were set against experiments, mostly for small molecules on silicon and metals, r²SCAN+rVV10 was off by 0.38 eV on average (70% of their mean size), and too low in 16. On the same structures the error was 0.30 eV (55%) in rev-vdW-DF2, 0.28 eV (51%) in RPBE.", "On our structures, mostly of non-metals, VASP's single points repeated 133 of r²SCAN+rVV10's barriers to 0.008 eV on average (1% of their mean size), and 159 reaction energies to 0.012 eV (1%). A finer k-mesh moved such values by under 0.01 eV on average (under 1%), and by 0.17 eV at most.", "Energies are electronic ones, extrapolated to no smearing, with no zero-point, thermal or entropy terms and no spin–orbit coupling. They hold for this slab and coverage, and the slab's size wasn't varied for this case."], "reacting_bonds": {"site_and_mechanism": "at the ligand's Cl", "bonds_to_form": ["H114–Cl113"], "bonds_free_to_break_or_stay": ["Zn112–Cl113"]}, "outcome": "One saddle was found on the path. The path's largest rise is from the path's end to the products apart.", "values": [{"quantity": "barrier", "definition": "The energy of the saddle less that of the path's start.", "eV": {"r²SCAN+rVV10": 0.42, "HSE06-D3(BJ)": 0.5, "rev-vdW-DF2": 0.16, "RPBE": 0.24, "ωB97M-V": null}, "agreement": "The slab's 3 methods with dispersion span 0.34 eV, or 81% of r²SCAN+rVV10's value.", "zero_point_term_to_add_eV": {"r²SCAN+rVV10": 0.05}}, {"quantity": "saddle's energy from the gas", "definition": "The energy of the saddle less that of the reactants apart. It's negative where the saddle lies below the gas's level.", "eV": {"r²SCAN+rVV10": 0.38, "HSE06-D3(BJ)": 0.49, "rev-vdW-DF2": 0.12, "RPBE": 0.26, "ωB97M-V": 0.69}, "agreement": "The slab's 4 methods with dispersion agree on the sign, and span 0.57 eV, or 150% of r²SCAN+rVV10's value. RPBE, without dispersion, has the same sign as r²SCAN+rVV10.", "zero_point_term_to_add_eV": {"r²SCAN+rVV10": 0.06}}, {"quantity": "reverse barrier", "definition": "The energy of the saddle less that of the path's end.", "eV": {"r²SCAN+rVV10": 0.62, "HSE06-D3(BJ)": 0.71, "rev-vdW-DF2": 0.61, "RPBE": 0.61, "ωB97M-V": 0.84}, "agreement": "The slab's 4 methods with dispersion span 0.23 eV, or 37% of r²SCAN+rVV10's value.", "zero_point_term_to_add_eV": {"r²SCAN+rVV10": -0.14}}, {"quantity": "largest rise", "definition": "Each method's own largest rise from one state to a later one, between the reactants and the products, among the states that it calculated. In r²SCAN+rVV10 it's from the path's end to the products apart.", "eV": {"r²SCAN+rVV10": 0.57, "HSE06-D3(BJ)": 0.56, "rev-vdW-DF2": 0.54, "RPBE": 0.26, "ωB97M-V": 0.69}, "agreement": "The slab's 4 methods with dispersion span 0.15 eV, or 26% of r²SCAN+rVV10's value.", "zero_point_term_to_add_eV": {"r²SCAN+rVV10": -0.07}}, {"quantity": "adsorption energy", "definition": "The energy of the path's start less that of the reactants apart. It's negative where the gas binds, before it reacts. That state is only where the aimed path led, and no other place was searched.", "eV": {"r²SCAN+rVV10": -0.03, "HSE06-D3(BJ)": -0.01, "rev-vdW-DF2": -0.04, "RPBE": 0.02, "ωB97M-V": null}, "agreement": "The slab's 3 methods with dispersion agree on the sign, and span 0.03 eV.", "zero_point_term_to_add_eV": {"r²SCAN+rVV10": 0.01}}, {"quantity": "reaction energy", "definition": "The energy of the products apart less that of the reactants apart. It's negative where the step releases energy. The surface after was relaxed from this path's end, and may not be in its lowest form.", "eV": {"r²SCAN+rVV10": 0.33, "HSE06-D3(BJ)": 0.35, "rev-vdW-DF2": 0.05, "RPBE": -0.12, "ωB97M-V": 0.33}, "agreement": "The slab's 4 methods with dispersion agree on the sign, and span 0.30 eV, or 91% of r²SCAN+rVV10's value. RPBE, without dispersion, has the opposite sign to r²SCAN+rVV10.", "zero_point_term_to_add_eV": {"r²SCAN+rVV10": 0.13}}, {"quantity": "reaction energy to the lowest product found", "definition": "The same equation's energy, to the lowest product found, which DFT relaxed from a like state that this or another case had reached on the same face. This case's series take this value. In it Zn112 is bonded to O98 and O104.", "eV": {"r²SCAN+rVV10": 0.19, "HSE06-D3(BJ)": 0.21, "rev-vdW-DF2": -0.14, "RPBE": -0.25, "ωB97M-V": 0.17}, "agreement": "The slab's 4 methods with dispersion disagree on the sign, and span 0.35 eV, or 184% of r²SCAN+rVV10's value. RPBE, without dispersion, has the opposite sign to r²SCAN+rVV10."}, {"quantity": "reaction energy before anything leaves", "definition": "The energy of the path's end less that of the reactants apart.", "eV": {"r²SCAN+rVV10": -0.24, "HSE06-D3(BJ)": -0.22, "rev-vdW-DF2": -0.49, "RPBE": -0.34, "ωB97M-V": -0.15}, "agreement": "The slab's 4 methods with dispersion agree on the sign, and span 0.34 eV, or 142% of r²SCAN+rVV10's value. RPBE, without dispersion, has the same sign as r²SCAN+rVV10.", "zero_point_term_to_add_eV": {"r²SCAN+rVV10": 0.2}}, {"quantity": "desorption energy of what leaves", "definition": "The energy of the products apart less that of the path's end. It includes the surface's relaxation afterwards, and no barrier to it was searched for.", "eV": {"r²SCAN+rVV10": 0.57, "HSE06-D3(BJ)": 0.56, "rev-vdW-DF2": 0.54, "RPBE": 0.22, "ωB97M-V": 0.48}, "agreement": "The slab's 4 methods with dispersion agree on the sign, and span 0.09 eV, or 16% of r²SCAN+rVV10's value. RPBE, without dispersion, has the same sign as r²SCAN+rVV10.", "zero_point_term_to_add_eV": {"r²SCAN+rVV10": -0.07}}], "rate_constants": {"about": "log₁₀ of rates in s⁻¹ over one saddle at one site, by harmonic transition-state theory. Each takes its method's energies, and r²SCAN+rVV10's quantum vibrations of the atoms that the zero-point terms cover, with those under 50 cm⁻¹ raised to that. The spread is that of the methods with dispersion. It isn't the whole error, since tunnelling, other paths, anharmonic motion and the other atoms' entropy are left out. None is given where a barrier is too low for the theory, or from a molecule that the method binds by under 3kT. They haven't been checked against measurements, and aren't rates of growth or etching.", "tables": [{"of": "From the gas over the saddle. It's for a free site and an ideal gas at 1 Torr, and holds while adsorbed molecules mostly desorb again. None is given where they would mostly fill the site.", "rates": [{"celsius": 100, "log10_per_second": {"r²SCAN+rVV10": -0.2, "HSE06-D3(BJ)": -1.7, "rev-vdW-DF2": 3.3, "RPBE": 1.4, "ωB97M-V": -4.3}, "spread_in_decades": 7.6}, {"celsius": 200, "log10_per_second": {"r²SCAN+rVV10": 1.0, "HSE06-D3(BJ)": -0.1, "rev-vdW-DF2": 3.8, "RPBE": 2.3, "ωB97M-V": -2.2}, "spread_in_decades": 6.0}, {"celsius": 300, "log10_per_second": {"r²SCAN+rVV10": 1.8, "HSE06-D3(BJ)": 0.8, "rev-vdW-DF2": 4.1, "RPBE": 2.8, "ωB97M-V": -0.9}, "spread_in_decades": 5.0}, {"celsius": 400, "log10_per_second": {"r²SCAN+rVV10": 2.4, "HSE06-D3(BJ)": 1.5, "rev-vdW-DF2": 4.3, "RPBE": 3.2, "ωB97M-V": 0.1}, "spread_in_decades": 4.2}]}, {"of": "Backwards from the path's end over the saddle. The molecule can desorb instead, so this doesn't rank gases by how readily they react.", "rates": [{"celsius": 100, "log10_per_second": {"r²SCAN+rVV10": 6.4, "HSE06-D3(BJ)": 5.2, "rev-vdW-DF2": 6.6, "RPBE": 6.6, "ωB97M-V": 3.5}, "spread_in_decades": 3.1}, {"celsius": 200, "log10_per_second": {"r²SCAN+rVV10": 7.9, "HSE06-D3(BJ)": 7.0, "rev-vdW-DF2": 8.0, "RPBE": 8.1, "ωB97M-V": 5.6}, "spread_in_decades": 2.4}, {"celsius": 300, "log10_per_second": {"r²SCAN+rVV10": 8.9, "HSE06-D3(BJ)": 8.1, "rev-vdW-DF2": 9.0, "RPBE": 9.0, "ωB97M-V": 7.0}, "spread_in_decades": 2.0}, {"celsius": 400, "log10_per_second": {"r²SCAN+rVV10": 9.6, "HSE06-D3(BJ)": 8.9, "rev-vdW-DF2": 9.7, "RPBE": null, "ωB97M-V": 8.0}, "spread_in_decades": 1.7}]}]}, "notes": ["ωB97M-V gave no energy for the path's start. Its self-consistent calculation didn't converge."], "states": {"about": "All of these are r²SCAN+rVV10's, unless a key names another method. An atom's number is its place in the cell, and a bonded neighbour is any atom within about 1.3 times the sum of the covalent radii, which at a saddle can be a mere contact. Energies count from the surface before the step, with any arriving gas far away. An imaginary wavenumber is from DFT's curvature along a direction that the optimiser's model gave, so its size is a lower limit. Stiff vibrations are the harmonic ones above 1300 cm⁻¹, of the atoms around the reacting bonds alone. Atoms' moments are Hirshfeld's. A slab's gap and edges are those of the whole thin slab at its k-points, surface states and underside included, so they aren't the material's own. Where a molecule has no bound empty level, its LUMO is a state of its box. The dipole is the whole cell's, and is positive where its positive end is on top.", "in_order": [{"state": "the surface before the step", "is": "a minimum", "lengths_Å": {"Zn112–Cl113": 2.13}, "stiff_vibrations_per_cm": [3783], "bonded_neighbours_Å": {"Zn112": "O98 1.79, O105 2.12, Cl113 2.13", "Cl113": "Zn112 2.13"}, "bader_charges_e": {"Zn112": 1.28, "Cl113": -0.61}, "gap_eV": {"r²SCAN+rVV10": 5.82, "HSE06-D3(BJ)": 6.93}, "band_edges_from_the_vacuum_eV": {"r²SCAN+rVV10": {"highest_filled": -7.9, "lowest_empty": -2.08}, "HSE06-D3(BJ)": {"highest_filled": -8.76, "lowest_empty": -1.84}}, "dipole_e_Å": -0.12}, {"state": "the arriving gas", "is": "an atom of H", "bonded_neighbours_Å": {"H114": "none"}, "bader_charges_e": {"H114": 0.0}, "moments_muB": {"molecule": 1.0, "H114": 1.0}}, {"state": "the path's start", "is": "a minimum", "energy_eV": -0.03, "lengths_Å": {"H114–Cl113": 2.98, "Zn112–Cl113": 2.13}, "stiff_vibrations_per_cm": [3787], "bonded_neighbours_Å": {"Zn112": "O98 1.79, O105 2.12, Cl113 2.13", "Cl113": "Zn112 2.13", "H114": "none"}, "bader_charges_e": {"Zn112": 1.28, "Cl113": -0.61, "H114": 0.0}, "moments_muB": {"cell": 1.0, "H114": 0.95}, "gap_eV": {"r²SCAN+rVV10": 5.14, "HSE06-D3(BJ)": 6.54}, "dipole_e_Å": -0.13}, {"state": "the saddle", "is": "a saddle", "energy_eV": 0.38, "lengths_Å": {"H114–Cl113": 1.49, "Zn112–Cl113": 2.4}, "angles_deg": {"Zn112–Cl113–H114": 175}, "imaginary_wavenumber_per_cm": 257, "stiff_vibrations_per_cm": [3807], "bonded_neighbours_Å": {"Zn112": "O98 1.83, O105 2.18, Cl113 2.40", "Cl113": "H114 1.49, Zn112 2.40", "H114": "Cl113 1.49"}, "bader_charges_e": {"Zn112": 1.06, "Cl113": -0.47, "H114": 0.11}, "moments_muB": {"cell": 1.0, "H114": 0.35, "Zn112": 0.33, "Cl113": 0.18}, "gap_eV": {"r²SCAN+rVV10": 1.62, "HSE06-D3(BJ)": 2.04}, "dipole_e_Å": 0.05}, {"state": "the path's end", "is": "a minimum", "energy_eV": -0.24, "lengths_Å": {"H114–Cl113": 1.33, "Zn112–Cl113": 4.65}, "stiff_vibrations_per_cm": [2312, 3498], "bonded_neighbours_Å": {"Zn112": "O98 1.85, O105 2.18", "Cl113": "H114 1.33", "H114": "Cl113 1.33"}, "bader_charges_e": {"Zn112": 0.73, "Cl113": -0.44, "H114": 0.42}, "moments_muB": {"cell": 1.0, "Zn112": 0.72}, "gap_eV": {"r²SCAN+rVV10": 1.8, "HSE06-D3(BJ)": 2.23}, "dipole_e_Å": 0.05}, {"state": "the surface after the step", "is": "a minimum", "stiff_vibrations_per_cm": [3809], "bonded_neighbours_Å": {"Zn112": "O98 1.85, O105 2.24"}, "bader_charges_e": {"Zn112": 0.72}, "moments_muB": {"cell": 1.0, "Zn112": 0.73}, "gap_eV": {"r²SCAN+rVV10": 1.81, "HSE06-D3(BJ)": 2.24}, "band_edges_from_the_vacuum_eV": {"r²SCAN+rVV10": {"highest_filled": -5.18, "lowest_empty": -3.37}, "HSE06-D3(BJ)": {"highest_filled": -5.36, "lowest_empty": -3.12}}, "dipole_e_Å": 0.28}, {"state": "the leaving gas", "is": "a molecule of HCl", "lengths_Å": {"H114–Cl113": 1.28}, "stiff_vibrations_per_cm": [2969], "bonded_neighbours_Å": {"Cl113": "H114 1.28", "H114": "Cl113 1.28"}, "bader_charges_e": {"Cl113": -0.29, "H114": 0.29}, "homo_lumo_gap_eV": {"r²SCAN+rVV10": 7.77, "HSE06-D3(BJ)": 8.29}}]}, "structures": {"about": "Positions in Å of the reacting groups and the atoms that hold them, with the vacuum along +z. The slab is periodic in its plane, so two bonded atoms may be printed a cell apart. The minima and saddles are r²SCAN+rVV10's.", "the path's start": "O98 1.38 11.35 13.76; O105 1.15 14.59 14.18; Zn112 0.41 12.64 14.55; Cl113 -0.93 13.13 16.13; H114 -3.64 13.87 17.14", "the saddle": "O98 1.41 11.34 13.78; O105 1.18 14.63 14.20; Zn112 0.37 12.63 14.55; Cl113 -1.07 13.26 16.36; H114 -1.87 13.66 17.56", "the path's end": "O98 1.44 11.37 13.77; O105 1.14 14.66 14.22; Zn112 0.39 12.64 14.62; Cl113 0.02 17.11 15.89; H114 -1.00 17.47 15.12"}, "run_times": ["search for the lowest product with the learned potential PET-MAD and D3(BJ), 2 runs (114 to 115 atoms): 462 to 664 s each on 16 vCPUs (AMD EPYC).", "first guesses at the step's saddles with the learned potential PET-MAD and D3(BJ) (115 atoms): 486 s on 16 vCPUs (AMD EPYC).", "relaxations with a learned potential, and not DFT (113 atoms): 43 s on one shared H100.", "checks of the proposed structures with the learned potential PET-MAD and D3(BJ) (115 atoms): 39 s on 8 vCPUs (AMD EPYC).", "r²SCAN+rVV10 relaxation in our DFT code, with the learned potential PET-MAD choosing the steps, 11 runs (112 to 113 atoms): 25 to 572 s each on 16 vCPUs (AMD EPYC, Intel Xeon).", "r²SCAN+rVV10 single point in our DFT code, with a search for lower electronic states, 14 runs (112 to 114 atoms): 40 to 693 s each on 16 vCPUs (AMD EPYC, AMD EPYC 9755, Intel Xeon).", "r²SCAN+rVV10 relaxation of a molecule in our DFT code, with the learned potential PET-MAD choosing the steps, 3 runs (1 to 3 atoms): 21 to 29 s each on 8 vCPUs (AMD EPYC).", "r²SCAN+rVV10 single point of a molecule in our DFT code, with a search for lower electronic states, 3 runs (1 to 3 atoms): 18 to 30 s each on 8 vCPUs (AMD EPYC, AMD EPYC 9755).", "r²SCAN+rVV10 search for saddles and their ends in our DFT code, with the learned potential PET-MAD choosing the steps (114 atoms): 1,870 s on 16 vCPUs (Intel Xeon).", "rev-vdW-DF2 single point in our DFT code, with a search for lower electronic states, 2 runs (112 to 113 atoms): 42 to 52 s each on 16 vCPUs (AMD EPYC).", "RPBE single point in our DFT code, with a search for lower electronic states, 2 runs (112 to 113 atoms): 30 to 85 s each on 16 vCPUs (Intel Xeon).", "HSE06-D3(BJ) single point in our DFT code, with a search for lower electronic states (112 atoms): 20 s on one H100.", "ωB97M-V single point in our DFT code, with a search for lower electronic states, 2 runs (112 to 113 atoms): 27 to 31 s each on one H100.", "rev-vdW-DF2 single point of a molecule in our DFT code, with a search for lower electronic states, 2 runs (1 to 2 atoms): 17 to 18 s each on 8 vCPUs (AMD EPYC, AMD EPYC 9755).", "RPBE single point of a molecule in our DFT code, with a search for lower electronic states, 2 runs (1 to 2 atoms): 8 to 10 s each on 8 vCPUs (AMD EPYC, AMD EPYC 9755).", "HSE06-D3(BJ) single point of a molecule in our DFT code, with a search for lower electronic states, 2 runs (1 to 2 atoms): 9 to 20 s each on 8 vCPUs (AMD EPYC, AMD EPYC 9755).", "ωB97M-V single point of a molecule in our DFT code, with a search for lower electronic states, 2 runs (1 to 2 atoms): 31 to 40 s each on 8 vCPUs (AMD EPYC, AMD EPYC 9755).", "HSE06-D3(BJ) single point in our DFT code, with a search for lower electronic states (113 atoms): 261 s on 16 vCPUs (AMD EPYC 9755).", "rev-vdW-DF2 single points on 4 structures in our DFT code, with a search for lower electronic states (114 atoms): 313 s on 16 vCPUs (AMD EPYC).", "RPBE single points on 4 structures in our DFT code, with a search for lower electronic states (114 atoms): 241 s on 16 vCPUs (AMD EPYC).", "HSE06-D3(BJ) single points on 4 structures in our DFT code, with a search for lower electronic states (114 atoms): 51 s on one H100.", "ωB97M-V single points on 4 structures in our DFT code, with a search for lower electronic states (114 atoms): 1,593 s on one H100.", "r²SCAN+rVV10 force constants by finite differences in our DFT code, 5 runs (112 to 114 atoms): 199 to 1,525 s each on 16 vCPUs (AMD EPYC, Intel Xeon).", "r²SCAN+rVV10 force constants by finite differences in our DFT code, 2 runs (1 to 2 atoms): 34 to 44 s each on 8 vCPUs (AMD EPYC, AMD EPYC 9755)."]}